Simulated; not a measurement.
{"material": "amorphous Ge₅₆Ga₄₄ oxide", "family": "optical oxide films and glasses", "design": {"base": "Ge", "second": "Ga", "second_percent": 44, "third": null, "third_percent": 0, "fourth": null, "fourth_percent": 0}, "nominal_atomic_percent": {"Ga": 15.83, "Ge": 20.14, "O": 64.03}, "method": "One cell of this glass, which learned potentials quenched from the melt and DFT then relaxed. One cell's values scatter about the glass's. Springs kept the hot anions from pairing. So fast a quench leaves more disorder than a real glass has, and the composition may really crystallise or unmix. VASP then calculated the cells in r²SCAN+rVV10 at one k-point, without spin. A cell counts as relaxed if no force is over 0.15 eV/Å. A learned potential proposes how the ions follow a strain or a field, and directions in which it slides are pinned. That can leave one cell's modulus a fifth too high. The moduli are Voigt's averages, an upper bound. Neighbours are counted within 1.32 times the cation's usual distance to its three nearest anions, and their means are over the cations. The mean bond length averages each kind of bond's median. The formation energy is from the elements' crystals and molecules, whose runs had their own cutoff and k-meshes, with no correction. The electrons' responses are plain r²SCAN's. The spectrum is of independent electrons on a finer mesh, with the empty bands raised by HSE06's shift. Tauc's line is fitted where α is 30,000 to 200,000 per cm, and no gap is given where it ends well below the cells' lowest transitions. The index is at 633 nm, from ε∞ in a finite field, with that spectrum's dispersion.", "check_against_measurements": {"summary": "Against measurements on dense films and bulk glasses of oxides and oxynitrides, this method's mean error, and its root-mean-square error in a change, were: density 1% low and 5% (45 cases); Young's modulus 18% low and 21% (29 cases); index 1% high and 3% (34 cases); dielectric constant κ 3% low and 37% (76 cases); Tauc gap 13% low and 23% (31 cases, and 1 with no value). Over amorphous materials of all sorts, they were 1% high and 2% for 50 bond lengths, and 1% high and 13% for 53 coordination numbers. No formation energy or thermal conductivity was compared.", "properties": {"density": {"bar": "met", "least_change_taken_as_resolved": "12%"}, "Young's modulus": {"bar": "missed, with an error in a change of 21% (23% among films), against a bar of 11% and 64% for predicting no change", "least_change_taken_as_resolved": "26%"}, "refractive index": {"bar": "missed, with an error in a change of 4.1% among films, against a bar of 3.5% and 19% for predicting no change", "least_change_taken_as_resolved": "7%"}, "dielectric constant κ": {"bar": "missed, with an error in a change of 37% (45% among films), against a bar of 15% and 90% for predicting no change", "least_change_taken_as_resolved": "57%"}, "Tauc gap": {"bar": "missed, with an error in a change of 23%, against a bar of 9% and 39% for predicting no change", "least_change_taken_as_resolved": "26%"}, "mean bond length": {"bar": "missed, with an error in a change of 2.7% among films, against a bar of 2% and 22% for predicting no change", "least_change_taken_as_resolved": "4%"}, "mean coordination number": {"bar": "missed, with an error in a change of 13% (15% among films), against a bar of 10% and 69% for predicting no change", "least_change_taken_as_resolved": "17%"}}}, "atoms_in_the_cell": {"Ga": 16, "Ge": 20, "O": 64}, "density_g_per_cm3": 4.244, "youngs_modulus_gpa": 72.381, "mean_coordination": 4.389, "mean_bond_length_angstrom": 1.825, "formation_energy_ev_per_atom": -1.798, "static_dielectric_constant": 7.671, "refractive_index": 1.743, "bulk_modulus_gpa": 58.8, "shear_modulus_gpa": 27.95, "electronic_dielectric_constant": 2.962, "hse06_gap_between_levels_at_gamma_ev": 3.795, "failures": [], "structure_from_the_learned_potential": {"cubic_cell_side_angstrom": 11.223, "positions_angstrom": {"Ga": [[7.683, 10.11, 7.68], [1.147, 10.758, 9.939], [8.844, 9.128, 4.526], [1.407, 3.233, 7.229], [0.635, 7.657, 9.698], [2.546, 8.909, 7.839], [1.665, 1.937, 1.09], [8.646, 0.72, 5.192], [6.439, 4.591, 9.071], [6.693, 3.238, 4.344], [8.828, 6.979, 8.721], [5.445, 7.457, 8.674], [4.501, 2.684, 2.58], [7.58, 2.027, 7.514], [3.48, 3.876, 5.514], [5.255, 8.828, 6.197]], "Ge": [[10.514, 8.899, 6.972], [7.413, 7.463, 1.979], [3.841, 0.624, 11.014], [2.774, 4.997, 0.9], [2.926, 5.496, 9.013], [10.775, 0.934, 7.724], [0.531, 9.264, 1.468], [4.646, 0.496, 5.166], [6.088, 4.691, 1.25], [10.836, 0.44, 3.282], [9.614, 3.513, 3.324], [5.418, 9.066, 0.34], [4.518, 1.93, 8.017], [1.376, 3.405, 3.617], [10.547, 3.75, 0.345], [10.106, 6.713, 0.719], [1.661, 11.176, 5.743], [3.217, 7.796, 2.298], [4.683, 6.175, 4.924], [9.768, 4.171, 8.507]], "O": [[9.975, 5.799, 7.933], [3.366, 2.924, 7.143], [9.254, 10.792, 3.742], [3.868, 1.627, 9.596], [3.667, 1.755, 1.207], [2.529, 6.704, 1.09], [11.219, 5.38, 0.727], [11.11, 4.372, 3.557], [3.192, 3.373, 3.723], [5.875, 7.299, 5.384], [0.609, 10.832, 4.41], [4.697, 5.602, 8.757], [10.9, 10.573, 6.791], [10.87, 0.333, 9.346], [2.954, 0.872, 4.953], [4.964, 0.643, 6.931], [5.179, 10.781, 11.167], [9.53, 4.202, 10.238], [3.633, 6.76, 3.605], [1.676, 4.847, 8.031], [7.106, 6.398, 8.857], [2.105, 0.317, 0.119], [9.422, 3.26, 1.598], [4.072, 8.011, 7.427], [8.116, 3.744, 8.088], [2.735, 4.505, 10.475], [4.328, 4.439, 1.499], [6.307, 3.298, 2.37], [10.118, 7.241, 10.226], [7.271, 1.944, 5.609], [1.912, 8.97, 2.479], [4.525, 8.826, 1.823], [6.345, 8.899, 7.733], [10.968, 2.937, 8.092], [3.422, 5.634, 5.983], [10.127, 8.201, 5.458], [2.376, 9.692, 6.194], [6.114, 6.266, 2.044], [9.854, 1.848, 3.993], [5.312, 1.672, 3.999], [6.538, 4.298, 10.88], [0.75, 9.145, 10.913], [4.95, 7.992, 10.335], [1.507, 3.546, 5.408], [1.178, 1.254, 6.976], [8.034, 10.249, 5.853], [8.261, 4.183, 4.11], [1.77, 3.835, 1.759], [7.083, 8.773, 0.839], [11.104, 10.872, 1.702], [2.606, 10.238, 9.057], [0.631, 8.305, 7.961], [2.338, 7.115, 9.437], [8.504, 6.311, 1.172], [5.923, 2.943, 8.194], [7.923, 8.003, 3.498], [5.153, 10.096, 4.91], [0.948, 1.779, 2.841], [9.389, 1.449, 6.79], [10.568, 8.015, 1.781], [7.491, 0.471, 8.465], [0.403, 2.489, 11.131], [9.093, 8.734, 8.085], [5.345, 4.435, 4.869]]}}, "structure_relaxed_by_dft": {"cubic_cell_side_angstrom": 11.202, "positions_angstrom": {"Ga": [[7.686, 10.099, 7.688], [1.133, 10.718, 9.917], [8.826, 9.117, 4.514], [1.402, 3.21, 7.219], [0.641, 7.614, 9.691], [2.543, 8.853, 7.833], [1.662, 1.927, 1.078], [8.618, 0.731, 5.164], [6.43, 4.58, 9.039], [6.678, 3.251, 4.333], [8.817, 6.98, 8.714], [5.443, 7.44, 8.66], [4.496, 2.685, 2.567], [7.567, 2.034, 7.502], [3.465, 3.87, 5.51], [5.262, 8.822, 6.183]], "Ge": [[10.509, 8.873, 6.947], [7.401, 7.446, 1.974], [3.827, 0.6, 10.997], [2.761, 4.992, 0.886], [2.928, 5.472, 8.973], [10.743, 0.94, 7.73], [0.532, 9.248, 1.475], [4.625, 0.493, 5.147], [6.081, 4.688, 1.237], [10.802, 0.457, 3.265], [9.594, 3.549, 3.326], [5.424, 9.042, 0.344], [4.504, 1.908, 8.01], [1.369, 3.405, 3.604], [10.539, 3.747, 0.331], [10.092, 6.693, 0.732], [1.636, 11.14, 5.747], [3.22, 7.782, 2.302], [4.661, 6.169, 4.94], [9.754, 4.191, 8.482]], "O": [[9.972, 5.815, 7.895], [3.36, 2.919, 7.143], [9.222, 10.779, 3.711], [3.835, 1.618, 9.585], [3.662, 1.739, 1.203], [2.524, 6.705, 1.079], [0.031, 5.379, 0.704], [11.097, 4.401, 3.551], [3.184, 3.376, 3.711], [5.877, 7.286, 5.364], [0.587, 10.815, 4.401], [4.702, 5.575, 8.728], [10.913, 10.552, 6.797], [10.821, 0.318, 9.35], [2.93, 0.874, 4.958], [4.958, 0.626, 6.918], [5.188, 10.759, 11.146], [9.516, 4.237, 10.214], [3.611, 6.722, 3.602], [1.642, 4.833, 8.023], [7.099, 6.391, 8.849], [2.09, 0.291, 0.128], [9.416, 3.273, 1.596], [4.08, 7.976, 7.403], [8.099, 3.762, 8.06], [2.731, 4.489, 10.44], [4.32, 4.421, 1.478], [6.312, 3.303, 2.367], [10.086, 7.235, 10.218], [7.244, 1.957, 5.597], [1.923, 8.97, 2.483], [4.545, 8.804, 1.84], [6.343, 8.888, 7.733], [10.928, 2.927, 8.086], [3.396, 5.631, 6.005], [10.119, 8.182, 5.43], [2.375, 9.656, 6.186], [6.082, 6.268, 2.024], [9.823, 1.871, 3.985], [5.294, 1.676, 3.989], [6.541, 4.286, 10.85], [0.758, 9.103, 10.9], [4.933, 7.957, 10.331], [1.486, 3.528, 5.399], [1.181, 1.251, 6.992], [8.021, 10.233, 5.849], [8.241, 4.218, 4.12], [1.762, 3.82, 1.744], [7.103, 8.75, 0.812], [11.069, 10.855, 1.684], [2.609, 10.209, 9.039], [0.63, 8.265, 7.95], [2.357, 7.105, 9.397], [8.495, 6.268, 1.195], [5.911, 2.923, 8.186], [7.889, 7.987, 3.5], [5.153, 10.075, 4.876], [0.93, 1.776, 2.829], [9.363, 1.439, 6.774], [10.545, 7.998, 1.801], [7.489, 0.485, 8.475], [0.411, 2.483, 11.075], [9.089, 8.733, 8.075], [5.326, 4.431, 4.881]]}}, "run_times": ["melt and quench on the learned potential PET-MAD-S 1.6 (with VASP's single points, to correct its pressure), 6 runs (100 to 103 atoms): 2,018 to 3,803 s each on 16 vCPUs (AMD EPYC).", "r²SCAN+rVV10 relaxation in VASP, 6 runs (100 to 103 atoms): 645 to 1,723 s each on 16 vCPUs (AMD EPYC, Intel Xeon).", "r²SCAN response to a field in VASP, 4 runs (100 to 103 atoms): 2,214 to 3,239 s each on 16 vCPUs (AMD EPYC, Intel Xeon).", "r²SCAN+rVV10 force constants in VASP, 4 runs (100 to 103 atoms): 1,206 to 1,674 s each on 16 vCPUs (AMD EPYC, Intel Xeon).", "r²SCAN+rVV10 elastic constants in VASP, 5 runs (100 to 103 atoms): 1,847 to 3,356 s each on 16 vCPUs (AMD EPYC, Intel Xeon).", "HSE06 levels in VASP, 4 runs (100 to 103 atoms): 339 to 414 s each on 16 vCPUs (AMD EPYC, Intel Xeon).", "r²SCAN optical spectrum in VASP, 4 runs (100 to 103 atoms): 1,525 to 2,446 s each on 16 vCPUs (AMD EPYC, Intel Xeon).", "r²SCAN response to a field in VASP (again, by damped steps, as the Born charges had missed their sum rule), 2 runs (100 to 103 atoms): 3,160 to 5,196 s each on 16 vCPUs (AMD EPYC, Intel Xeon).", "r²SCAN+rVV10 elastic constants in VASP, with no result: 3,745 s on 16 vCPUs (AMD EPYC)."]}